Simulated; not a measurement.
{"formula": "GdRhSi", "space_group": "Pnma", "property": "magnetic moments under pressure", "method": {"name": "r²SCAN, from cells of slightly less and more volume with the shape and atoms relaxed, at 0 K", "program": "dft", "known_error": "In our tests of r²SCAN on three strongly magnetic metals, the net moment's fall with pressure was within 12% of the measured one in two of them, but three times too small in YFe₂, and in 29 crystals whose d ln m/d ln V was 1 or more, another meta-GGA found no magnetic order in half, and typically differed by a factor of two in the rest."}, "notes": ["The remaining notes are on the crystal's structure and ground state.", "r²SCAN can choose the wrong magnetic order in a metal."], "caution": "The crystal's structure or ground state is in some doubt; see the notes after the results.", "structure": {"cell": {"a": 7.032, "b": 4.288, "c": 7.253}, "sites": [["Gd", "4c", 0.0066, 0.25, 0.1841], ["Rh", "4c", 0.3519, 0.25, 0.9293], ["Si", "4c", 0.1988, 0.25, 0.6048]], "relaxed_in": "r²SCAN", "starting_structure": "a calculated one from the Open Quantum Materials Database"}, "values": {"log_moment_slope_with_log_volume": 0.0, "hydrostatic_bulk_modulus_GPa": 117}, "ground_state": {"method": "r²SCAN", "program": "dft", "energy_above_hull_meV_per_atom": 16, "magnetic_order": "antiferromagnetic", "kind_of_order_is_decided_in_this_method": false}, "notes_on_the_results": {"notes": ["With 2% less and more volume (steps of 0.02 in ln V), and the shape and atoms relaxed, in the same magnetic order, the pressure changes by +2.43 and −2.27 GPa, which is a bulk modulus of 117 GPa. Each 1% of volume changes a by 0.15%, b by 0.16% and c by 0.69%.", "The integral of the spin density's size, which is 2.47 μB per atom, changes by −0.02% when squeezed and by −0.01% when stretched, so d ln m/d ln V is 0.00.", "The remaining notes are on the crystal's structure and ground state.", "Another structure of this formula, one built by analogy with a form of GdCoSi, in space group P4/nmm, lies 7 meV per atom below the crystal.", "The magnetic order is undecided, since the lowest states are too close to rank with confidence."]}, "run_times": {"this_property": ["r²SCAN relaxation in a fixed cell, 9 runs (24 atoms, 216 k-points, spin-polarised): from 1.9 min (2 steps) to 3.1 min (4 steps) on 16 vCPUs (AMD EPYC), summing to 23 min."]}}